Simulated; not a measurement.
{"formula": "PbGe2O6", "space_group": "P-31m", "property": "effective masses", "method": {"name": "r²SCAN without spin–orbit coupling or phonons, as the bare bands' conductivity masses, averaged over each edge's carriers at 300 K", "program": "The DFT code and BoltzTraP2 26.3.1"}, "notes": ["A carrier's mass is the harmonic mean over directions.", "The distance to the next band is the least at one k-point, among the states within 0.1 eV of the edge.", "Spin–orbit coupling on its heavy atoms can change the masses markedly.", "Coordinates of k are in the reciprocal axes of the conventional cell."], "caution": "Some of these results are doubtful; see the notes after them.", "values": {"electron_mass_mₑ": 0.16, "electron_masses_by_direction_mₑ": {"in the ab plane": 0.17, "along c": 0.13}, "electron_density_of_states_mass_mₑ": 0.15, "effective_density_of_conduction_states_at_300_K_per_cm3": 1.4e+18, "conduction_bottom_at": "Γ", "distance_to_the_next_conduction_band_eV": "over 5", "hole_mass_mₑ": 3.9, "hole_masses_by_direction_mₑ": {"in the ab plane": 12, "along c": 1.6}, "hole_density_of_states_mass_mₑ": 14, "effective_density_of_valence_states_at_300_K_per_cm3": 1.3e+21, "valence_top_at": "M", "distance_to_the_next_valence_band_eV": 0.0}, "structure": {"cell": {"a": 4.949, "c": 4.579}, "sites": [["Pb", "1a", 0, 0, 0], ["Ge", "2d", "1/3", "2/3", 0.5], ["O", "6k", 0.3644, 0, 0.2757]], "relaxed_in": "r²SCAN", "starting_structure": "a calculated one, made by putting other elements into a structure from the Materials Project or the Crystallography Open Database and relaxing it with the learned potential PET-OMat"}, "ground_state": {"method": "r²SCAN", "program": "dft", "energy_above_hull_meV_per_atom": 5, "magnetic_order": "none"}, "notes_on_the_results": {"notes": ["Electrons, whose edge lies at Γ: 0.17 mₑ in the ab plane and 0.13 along c, with a harmonic mean of 0.16. Their density-of-states mass, with all bands and valleys, is 0.15 mₑ. At the edge's own wavevector, the next band lies 6.96 eV higher. Among the states within 0.1 eV of the edge, that vertical distance falls to about 6.79 eV.", "HSE06 puts the valence top near k = (0.2, 0, 0), so the holes' masses may differ from these.", "The gap of these bands, 0.60 eV, is well under HSE06's with spin–orbit coupling, 1.68, so a light band's mass is probably too light.", "The remaining notes are on the crystal's structure and ground state.", "At its size, the gap in r²SCAN is typically 20 to 40% too narrow, by our tests, and can be under half the real one."], "on_the_method": {"known_error": "We have no test on bands as narrow as its holes', whose masses depend strongly on the functional, and whose real carriers often hop as small polarons."}}, "run_times": {"this_property": ["r²SCAN single point with band energies (9 atoms, 7×7×7 k-mesh, bands at 88 k-points): 17 s on 4 vCPUs (Intel Xeon).", "r²SCAN single point with band energies, 4 runs (9 atoms, 7×7×7 k-mesh): from 4 s (bands at 294 k-points) to 9 s (bands at 320 k-points) on 16 vCPUs, summing to 27 s.", "BoltzTraP2, band interpolation and Boltzmann transport (9 atoms, 4 bands, 596 irreducible k-points): 10 s on 4 vCPUs (AMD EPYC).", "Together these used 9.0 vCPU-minutes."]}}